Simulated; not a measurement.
{"formula": "CrP4", "space_group": "C2/m", "property": "band gap", "method": {"name": "HSE06, without phonons or spin–orbit coupling", "program": "dft", "known_error": "In our tests HSE06 closed several narrow gaps, of up to 0.3 eV, and an optical one of 0.75 eV. A zero can also be false where the real crystal has a lower symmetry."}, "notes": ["The run keeps the crystal's symmetry, so it could miss a gap that needs orbitals or charges to order.", "The remaining notes are on the crystal's structure and ground state.", "r²SCAN puts the magnetic metals Cr, Fe and Co too low in energy beside many of their compounds, so one that has been made can seem unstable, most of all where that element is among its competing phases.", "r²SCAN can give a metal moments that are too large, or that the real one lacks, and can choose the wrong order."], "caution": "The crystal's structure or ground state is in some doubt; see the notes after the results.", "structure": {"cell": {"a": 9.699, "b": 3.61, "c": 4.85, "beta": 107.51}, "sites": [["Cr", "2a", 0, 0, 0], ["P", "4i", 0.2287, 0, 0.3439], ["P", "4i", 0.4379, 0, 0.2635]], "relaxed_in": "r²SCAN", "starting_structure": "a calculated one from the Alexandria database"}, "values": {"band_gap_eV": 0.0}, "ground_state": {"method": "r²SCAN", "program": "dft", "energy_above_hull_meV_per_atom": 10, "band_gap_eV": 0.0, "magnetic_order": "antiferromagnetic", "kind_of_order_is_decided_in_this_method": false}, "notes_on_the_results": {"notes": ["The remaining notes are on the crystal's structure and ground state.", "The crystal's relaxation began in space group P-1 with 10 atoms in the primitive cell, and ended within 0.03 Å of the higher symmetry of space group C2/m.", "The crystal lies 10 meV per atom above another structure of this formula, one built by analogy with a form of MnP₄, in space group C2/c.", "The magnetic order is undecided, since the lowest states are too close to rank with confidence.", "Against the structure on which the magnetic orders were first compared, the lowest one's relaxation strains the crystal by up to 3.1% and shifts atoms by up to 0.06 Å."]}, "run_times": {"this_property": ["HSE06 single point with band energies (10 atoms, 120 k-points, bands at 12 k-points, spin-polarised): 39 s on 16 vCPUs (AMD EPYC).", "HSE06 single point (10 atoms, 120 k-points, spin-polarised): 26 s on 16 vCPUs (AMD EPYC).", "Together these used 17 vCPU-minutes."]}}